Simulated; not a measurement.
{"formula": "Pd4InSb12", "space_group": "Im-3", "property": "Bader charges", "method": {"name": "r²SCAN+rVV10, with Bader's analysis of the density", "program": "our DFT code", "known_error": "In our tests on over 100 crystals, our DFT code's and VASP's mean charges of an element differed by 0.01 e in the median, and by about 0.3 e at most, in perchlorates, where our DFT code's match a calculation with all the electrons."}, "notes": ["A Bader charge is not an oxidation state: in a salt it's usually smaller, and in an alloy it also counts how the atoms share the space.", "Our own script averages the atoms' charges, and gives any maximum of the density on a bond between two like atoms of a non-metal or metalloid to those atoms.", "Electrons between the atoms, as in an electride, count as an atom's unless the density has a maximum there.", "The values leave out spin–orbit coupling."], "structure": {"cell": {"a": 9.5}, "sites": [["Pd", "8c", 0.25, 0.25, 0.25], ["In", "2a", 0, 0, 0], ["Sb", "24g", 0, 0.1537, 0.3436]], "relaxed_in": "r²SCAN+rVV10", "starting_structure": "a calculated one from the Alexandria database"}, "values": {"mean_charges_e": {"Pd": -0.51, "In": 0.41, "Sb": 0.13}, "mean_basin_volumes_Å3": {"Pd": 19.7, "In": 27.1, "Sb": 26.9}}, "ground_state": {"method": "r²SCAN+rVV10", "program": "our DFT code", "energy_above_hull_meV_per_atom": 53, "magnetic_order": "none"}, "run_times": {"this_property": ["Our DFT code, r²SCAN+rVV10 single point with Bader charges (17 atoms, 6×6×6 k-mesh): 13 s on 16 vCPUs (AMD EPYC)."]}}